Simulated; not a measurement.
{"formula": "Sr2PtRuO6", "space_group": "C2/m", "property": "electronic permittivity and Born charges", "method": {"name": "HSE06 perturbation theory, with the ions held, on the structure from r²SCAN, in its magnetic order", "program": "dft", "known_error": "In our tests of HSE06 on 15 magnetic insulators, beside four in which it gave no value or didn't finish, the electronic permittivity was typically 6% from the measured one, and no crystal's mean error was much over 10%, except in two compounds of Eu, whose values were 20 and 51% too high, but no tested crystal had a moment on a 4d or 5d metal."}, "notes": ["HSE06, or a U, can also open a gap in a crystal that is really a metal, and an insulator's response then doesn't apply to it.", "The indices and the reflectance, at normal incidence, hold well below the gap and above the vibrations, and the polarisability is by Clausius and Mossotti's relation. A single permittivity is a mean over directions, and the single index and the reflectance follow from the mean electronic permittivity. The principal indices are listed lowest first, and the birefringence is their spread.", "Tensors have x along a and y in the plane of a and b, and a Born tensor is that of the atom at its site's listed position, with a row for each direction of the field. An element's sites are numbered in the structure's order.", "The structure's stability wasn't tested in HSE06.", "The remaining notes are on the crystal's structure and ground state.", "Without a U, r²SCAN can turn an insulating oxide or halide with moments into a metal.", "The magnetic orders were compared without spin–orbit coupling, which is strong on Ru, and can change which is lowest.", "r²SCAN can give a metal moments that are too large, or that the real one lacks, and can choose the wrong order."], "caution": "Some of these results are doubtful; see the notes after them.", "values": {"electronic_permittivity": 7.01, "refractive_index": 2.65, "principal_refractive_indices": [2.201, 2.809, 2.879], "birefringence": 0.678, "reflectance_below_the_gap": 0.204, "electronic_polarisability_Å3_per_formula_unit": 21.6, "electronic_permittivity_tensor": [[4.86, 0, -0.2], [0, 8.29, 0], [-0.2, 0, 7.88]], "born_charges_e": [{"site": "Sr", "mean": 2.72, "tensor": [[3.07, 0, 0.35], [0, 2.39, 0], [0.5, 0, 2.71]]}, {"site": "Pt", "mean": 4.24, "tensor": [[-0.77, 0, -0.06], [0, 6.71, 0], [1.86, 0, 6.79]]}, {"site": "Ru", "mean": 6.72, "tensor": [[6.14, 0, 0.17], [0, 7.44, 0], [-2.42, 0, 6.58]]}, {"site": "O1", "mean": -2.53, "tensor": [[-2.89, 0, -1.25], [0, -1.77, 0], [-1.12, 0, -2.93]]}, {"site": "O2", "mean": -2.84, "tensor": [[-1.43, 0.53, 0.42], [0.56, -3.85, -2.1], [0.45, -1.54, -3.23]]}]}, "structure": {"cell": {"a": 10.792, "b": 5.365, "c": 4.941, "beta": 108.81}, "sites": [["Sr", "4i", 0.2308, 0, 0.7129], ["Pt", "2a", 0, 0, 0], ["Ru", "2d", 0, 0.5, 0.5], ["O", "4i", 0.3267, 0, 0.2339], ["O", "8j", 0.0708, 0.2475, 0.2984]], "relaxed_in": "r²SCAN", "starting_structure": "a calculated one from the Alexandria database"}, "ground_state": {"method": "r²SCAN", "program": "dft", "energy_above_hull_meV_per_atom": 57, "magnetic_order": "ferrimagnetic", "kind_of_order_is_decided_in_this_method": false}, "notes_on_the_results": {"notes": ["The crystal has no gap in r²SCAN, and a separate run found one of 1.10 eV in HSE06. That gap is without spin–orbit coupling, which could narrow or close it.", "Where the gap without exact exchange is narrow or closed, as it is here, HSE06's electronic permittivity can be far off.", "The remaining notes are on the crystal's structure and ground state.", "The magnetic order is undecided, since the lowest states are too close to rank with confidence."]}, "run_times": {"this_property": ["HSE06 single point (10 atoms, 60 k-points, spin-polarised): 28 s on 16 vCPUs (Intel Xeon).", "HSE06 DFPT permittivity and Born charges with their ground state (10 atoms, 60 k-points, further k-points of its own for the field's response, spin-polarised): 13 min on 32 vCPUs (Intel Xeon).", "Together these used 6.9 vCPU-hours."]}}